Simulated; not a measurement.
{"formula": "CaMgF4", "space_group": "P4/nbm", "property": "band gap under pressure", "method": {"name": "r²SCAN, from cells of slightly less and more volume with the shape and atoms relaxed, at 0 K", "program": "dft", "known_error": "In our tests of r²SCAN on nine mostly stiff crystals without moments, the gap's dE/d ln V was on average 1.0 eV from the measured one and its dE/dP 7 meV per GPa, though a soft crystal's error per GPa can be many times that."}, "notes": ["The remaining notes are on the crystal's structure and ground state.", "The gap of a halide in r²SCAN is typically 25 to 35% too narrow, by our tests."], "caution": "Some of these results are doubtful; see the notes after them.", "values": {"gap_slope_with_pressure_meV_per_GPa": 76.0, "gap_slope_with_log_volume_eV": -6.25, "least_direct_gap_slope_with_log_volume_eV": -6.29, "hydrostatic_bulk_modulus_GPa": 82.2}, "structure": {"origin_choice": 2, "cell": {"a": 5.349, "c": 5.132}, "sites": [["Ca", "2a", 0.25, 0.25, 0], ["Mg", "2d", 0.75, 0.25, 0.5], ["F", "8m", 0.0581, 0.9419, 0.2551]], "relaxed_in": "r²SCAN", "starting_structure": "a calculated one from the Alexandria database"}, "ground_state": {"method": "r²SCAN", "program": "dft", "energy_above_hull_meV_per_atom": 55, "band_gap_eV": 7.93, "magnetic_order": "none"}, "notes_on_the_results": {"notes": ["With 2% less and more volume (steps of 0.02 in ln V), and the shape and atoms relaxed, the pressure changes by +1.72 and −1.57 GPa, which is a bulk modulus of 82.2 GPa. Each 1% of volume changes a by 0.39% and c by 0.22%.", "The r²SCAN gap changes by +126 meV when squeezed and by −124 meV when stretched, so dE/d ln V is −6.25 eV and dE/dP is 76.0 meV per GPa.", "The least direct gap changes by +127 meV when squeezed and by −125 meV when stretched, so its dE/d ln V is −6.29 eV and its dE/dP is 76.5 meV per GPa.", "Its elastic constants didn't settle whether the structure is mechanically stable, and these results are for it with its symmetry kept.", "The remaining notes are on the crystal's structure and ground state.", "Another structure of this formula, one from Alexandria in space group C2/c, lies 18 meV per atom below the crystal."]}, "run_times": {"this_property": ["r²SCAN relaxation in a fixed cell, 5 runs (12 atoms, 250 k-points): from 5 s (1 step) to 18 s (3 steps) on 16 vCPUs (Intel Xeon), summing to 47 s.", "r²SCAN single point with band energies, 3 runs (12 atoms, 54 k-points): from 11 s (bands at 24 k-points) to 14 s (bands at 25 k-points) on 4 vCPUs (Intel Xeon), summing to 38 s.", "Together these used 15 vCPU-minutes."]}}